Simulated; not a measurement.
{"formula": "RhIrO4", "space_group": "Cmmm", "property": "electric field gradients and quadrupole couplings", "method": {"name": "r²SCAN", "program": "dft", "known_error": "These runs use the DFT code's usual PAW data, as the ground state did."}, "notes": ["The gradients are for atoms at rest. Vzz is the tensor's principal value of largest size. A coupling is the size of eQVzz/h, for the isotope's tabulated quadrupole moment Q (Stone, IAEA, INDC(NDS)-0833, 2021). A site's number counts its element's sites in the structure's order.", "Spin–orbit coupling is left out, which can move the gradients at and beside Ir. In our tests it moved some heavy elements' by next to nothing, and Bi's in Bi₂Se₃ by over half.", "The gradients are those of the magnetic state, whose order, uneven filling of the orbitals or slight distortion can give a site a gradient or an asymmetry that the structure's symmetry forbids. Where it makes a site's atoms differ, the largest is given. An NQR line leaves out the hyperfine field of that order, which would split it.", "The remaining notes are on the crystal's structure and ground state.", "Without a U, r²SCAN can turn an insulating oxide or halide with moments into a metal.", "r²SCAN can give a metal moments that are too large, or that the real one lacks, and can choose the wrong order."], "caution": "Some of these results are doubtful; see the notes after them.", "values": {"sites": {"Rh": {"Vzz_1e21_V_per_m2": -3.31, "asymmetry": 0.22}, "Ir": {"Vzz_1e21_V_per_m2": -20.3, "asymmetry": 0.75, "Vzz_axis": "along c", "isotope": "191Ir", "quadrupole_coupling_size_MHz": 402, "highest_NQR_line_MHz": 219}, "O1": {"Vzz_1e21_V_per_m2": -8.4, "asymmetry": 0.31, "isotope": "17O", "quadrupole_coupling_size_MHz": 5.2, "highest_NQR_line_MHz": 1.53}, "O2": {"Vzz_1e21_V_per_m2": -9.45, "asymmetry": 0.08, "isotope": "17O", "quadrupole_coupling_size_MHz": 5.85, "highest_NQR_line_MHz": 1.75}}}, "structure": {"cell": {"a": 6.323, "b": 6.377, "c": 3.127}, "sites": [["Rh", "2a", 0, 0, 0], ["Ir", "2c", 0.5, 0, 0.5], ["O", "4h", 0.1956, 0, 0.5], ["O", "4i", 0, 0.31, 0]], "relaxed_in": "r²SCAN", "starting_structure": "a calculated one from the Open Quantum Materials Database"}, "ground_state": {"method": "r²SCAN", "program": "dft", "energy_above_hull_meV_per_atom": 0, "magnetic_order": "antiferromagnetic", "kind_of_order_is_decided_in_this_method": false}, "notes_on_the_results": {"notes": ["By Löwdin's projections in the DFT code, Ir's d orbitals hold 6.92 electrons, and dxy + dx²−y² − (dxz + dyz)/2 − dz² is −0.10, with z along the axis of Vzz. These counts move charge from anions to cations, so they compare only between sites with like neighbours, and to about 0.03 electron. A positive imbalance makes Vzz more positive, but uneven p orbitals, which aren't counted, often outweigh it.", "The gradient at Ir is less sure than the known error says.", "At Rh, O1 and O2, a coarser mesh of k-points may change the gradient by up to a quarter, or by 0.04 × 10²¹ V/m² where it is small.", "The remaining notes are on the crystal's structure and ground state.", "The crystal's relaxation began in space group P2/m with 6 atoms in the primitive cell, and ended within 0.03 Å of the higher symmetry of space group Cmmm.", "The magnetic order is undecided, since the lowest states are too close to rank with confidence.", "Spin–orbit coupling takes the ground state's largest spin moment from 0.21 to 0.12 μB."]}, "run_times": {"this_property": ["r²SCAN single point with electric field gradients (12 atoms, 1,400 k-points, spin-polarised): 68 s on 16 vCPUs (Intel Xeon).", "r²SCAN single point with electric field gradients on a coarser k-mesh as a check (12 atoms, 702 k-points, spin-polarised): 70 s on 16 vCPUs (Intel Xeon).", "r²SCAN single point (12 atoms, 702 k-points, spin-polarised): 48 s on 16 vCPUs (Intel Xeon).", "Together these used 50 vCPU-minutes."]}}